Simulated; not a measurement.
{"material": "Cu(111) on ZnTiO₃(0001) (ilmenite structure)", "family": "metal films on oxides and halides", "design": {"metal": "Cu(111)", "substrate": "ZnTiO3(0001)"}, "interface": "Cu(111) on ZnTiO₃(0001) (ilmenite structure)", "metal_structure": "fcc", "model": "A clean film on a clean face, at 0 K. It is strained to a common cell with at least six of its atoms to a layer, and never to a smaller one or a multiple of that, even where the two lattices match, so it usually meets the face at many different sites. The work of adhesion is the work to part them, or twice the metal's surface energy if that is less. The contact angle follows from it by the Young–Dupré equation.", "method": "r²SCAN+rVV10 with PAW at 450 eV, in the DFT code. The learned potential PET-MAD searched for the face's reconstruction and the film's placing, and DFT relaxed the lowest that it found, with the ceramic's lower half held and the film's outer layers rigid. There is no dipole correction. Each material's crystal and surface energy, and an insulator's band edges, were calculated once beforehand, and aren't among this design's timed runs.", "check_against_measurements": {"summary": "The work of adhesion was compared with published wetting, mostly read at second hand (Harding 1970, Ogino 1973, Li 1992, Gladkikh 2015, and others). Nearly all is of liquid drops, whose works were divided by 0.78, the median ratio of the liquids' measured tensions to the calculated surface energies. On 46 pairs, changes were 0.73 J/m² off, against 0.84 for predicting none, but changes of substrate alone were no better than predicting none, and Fe, Co and Ni on silica came out about 1 J/m² too low. So the least change is supported only for a change of metal. A single contact angle, fitted to all pairs, does better, at 0.60. Pairs that reacted in the laboratory were left out, though some are allowed here, such as Ti on MgO. The angle was not scored, and the height and the barrier are unchecked. Three pairs that were found later, on Y₂O₃ and BaTiO₃, were missed by 0.4 to 0.6 J/m², and leave those figures nearly as they are. Only 16 of the listed crystals were compared, so the rest are unchecked, as are films of Sb, Bi and compounds.", "properties": {"work of adhesion": {"bar": "missed, with an error in a change of 0.73 J/m² where at most 0.45 was allowed, and 73% of signs right where 80% were needed", "least_change_taken_as_resolved": "0.8 J/m²"}}, "failed": {"a work of adhesion's change between two substrates": "an error in a change of 0.68 J/m², against a bar of 0.45 and 0.60 for predicting no change"}}, "known_limit": "The work to part is the strained film's, while the metal's surface energy is the unstrained one. The contact angle, the cap on the work of adhesion and any interface energy therefore mix the two, and may be biased where the strain changes the film's area by over 5%, as it does in this cell. The size of that bias wasn't calculated.", "warnings": ["There is no Hubbard U, and no spin unless the metal is a magnet, so electrons that pass to the oxide's cations are poorly described."], "work_of_adhesion_J_per_m2": 1.05, "work_to_part_J_per_m2": 1.05, "work_to_part_before_sides_relax_J_per_m2": 1.45, "work_to_part_by_PET_MAD_J_per_m2": 0.65, "contact_angle_degrees": 116, "metal_surface_energy_J_per_m2": 1.85, "ceramic_surface_energy_mean_of_both_faces_J_per_m2": 0.95, "first_layer_above_highest_ceramic_atom_angstrom": 2.04, "first_layer_to_nearest_ceramic_atom": {"Cu–Zn": {"least_angstrom": 2.39, "mean_angstrom": 2.75}, "Cu–O": {"least_angstrom": 2.24, "mean_angstrom": 2.87}, "Cu–Ti": {"least_angstrom": 3.59, "mean_angstrom": 3.93}}, "in_the_top_angstrom_of_a_cell_of_the_bare_face": "1 Zn and 3 O", "area_angstrom2": 66.5, "film_principal_strains": [-0.0347, -0.0347], "angle_as_laid_between_film_shortest_in_plane_bond_and_face_shortest_repeat_degrees": 16.1, "k_mesh": [4, 4, 1], "electron_barrier_with_HSE06_edges_eV": 2.34, "ceramic_HSE06_gap_on_its_mesh_eV": 4.86, "barrier_range_over_the_middle_atoms_eV": 0.14, "barrier_definition": "The bulk's HSE06 conduction edge, lined up on the electrostatic potential at the slab's middle atoms, less the slab's r²SCAN+rVV10 Fermi level. The range is the span of those atoms' line-ups. That span is between single sites of a thin, relaxed slab, and isn't the mean's error. In 173 test designs the innermost atoms alone moved the mean by at most about 0.25 eV.", "bulk_HSE06_and_r2SCAN_edges_seconds_on_16_CPUs": 42, "crystals": ["ZnTiO₃ is indexed in R-3, with a = 5.060 Å, c = 13.821 Å, as DFT relaxed it. It started from the Materials Project's entry mp-14142, which PET-MAD relaxed first."], "structure_relaxed_by_PET_MAD": {"cell_angstrom": [[-7.589, -4.382, 0.0], [0.0, -8.764, 0.0], [0.0, 0.0, 27.029]], "elements": ["Zn", "Zn", "Zn", "O", "O", "O", "O", "O", "O", "O", "O", "O", "Ti", "Ti", "Ti", "Ti", "Ti", "Ti", "O", "O", "O", "O", "O", "O", "O", "O", "O", "Zn", "Zn", "Zn", "Zn", "Zn", "Zn", "O", "O", "O", "O", "O", "O", "O", "O", "O", "Ti", "Ti", "Ti", "Ti", "Ti", "Ti", "O", "O", "O", "O", "O", "O", "O", "O", "O", "Zn", "Zn", "Zn", "Cu", "Cu", "Cu", "Cu", "Cu", "Cu", "Cu", "Cu", "Cu", "Cu", "Cu", "Cu", "Cu", "Cu", "Cu", "Cu", "Cu", "Cu", "Cu", "Cu", "Cu", "Cu", "Cu", "Cu", "Cu", "Cu", "Cu", "Cu", "Cu", "Cu", "Cu", "Cu", "Cu", "Cu", "Cu", "Cu", "Cu", "Cu", "Cu", "Cu", "Cu", "Cu", "Cu", "Cu", "Cu", "Cu", "Cu", "Cu", "Cu", "Cu", "Cu", "Cu"], "positions_angstrom": [[-5.059, -8.76, 5.5], [-2.529, -4.378, 5.5], [-7.589, -13.142, 5.5], [-4.174, -7.134, 5.746], [-1.644, -2.752, 5.746], [-6.703, -11.516, 5.746], [-4.379, -4.427, 5.747], [-1.849, -8.808, 5.747], [-6.908, -8.808, 5.747], [-6.621, -5.956, 5.749], [-4.091, -10.338, 5.749], [-1.561, -5.956, 5.749], [-2.529, -7.299, 6.578], [-7.589, -7.299, 6.578], [-5.059, -11.681, 6.578], [-5.06, -5.84, 7.065], [-2.53, -10.222, 7.065], [-0.0, -5.84, 7.065], [-3.387, -5.98, 7.934], [-0.857, -1.598, 7.934], [-5.917, -10.362, 7.934], [-0.952, -7.219, 7.933], [-6.011, -7.219, 7.933], [-3.481, -2.837, 7.933], [-3.243, -8.705, 7.935], [-0.713, -4.323, 7.935], [-5.773, -4.323, 7.935], [-5.06, -8.764, 8.788], [-2.53, -4.382, 8.788], [0.0, 0.0, 8.788], [-2.539, -7.311, 9.52], [0.0, -2.919, 9.519], [-5.056, -2.932, 9.518], [-6.704, -5.726, 10.433], [-4.202, -10.072, 10.357], [-1.691, -5.711, 10.382], [-4.351, -7.336, 10.433], [-1.836, -2.997, 10.36], [-6.868, -11.766, 10.383], [-4.134, -4.494, 10.433], [-1.558, -8.869, 10.357], [-6.627, -8.84, 10.382], [-5.063, -5.85, 11.331], [-2.535, -10.232, 11.239], [-0.002, -5.852, 11.239], [-5.052, -8.781, 11.701], [-2.533, -4.378, 11.701], [-0.018, -8.783, 11.7], [-5.99, -4.573, 12.695], [-3.392, -8.914, 12.525], [-0.878, -4.541, 12.525], [-3.49, -5.694, 12.694], [-0.961, -1.385, 12.531], [-6.016, -10.135, 12.524], [-5.714, -7.298, 12.695], [-3.249, -2.877, 12.526], [-0.706, -7.268, 12.522], [-2.501, -7.326, 13.183], [-0.033, -2.954, 13.173], [-5.071, -2.902, 13.179], [-5.517, -7.232, 14.938], [-7.264, -8.891, 15.306], [-1.412, -6.221, 15.326], [-6.651, -11.252, 15.307], [-3.196, -7.9, 15.425], [-0.854, -8.549, 15.266], [-6.081, -4.827, 14.945], [-4.915, -9.606, 15.275], [-2.58, -10.248, 15.196], [-0.235, -2.124, 15.428], [-4.303, -11.956, 15.438], [-1.969, -3.827, 15.282], [-3.714, -5.536, 14.929], [-6.448, -6.198, 17.335], [-0.633, -3.518, 17.423], [-2.415, -5.195, 17.321], [-0.051, -5.869, 17.386], [-4.16, -6.864, 17.329], [-1.798, -7.55, 17.426], [-7.046, -12.634, 17.311], [-5.877, -8.544, 17.314], [-3.563, -9.257, 17.395], [-1.232, -9.9, 17.393], [-5.316, -10.925, 17.426], [-2.953, -2.834, 17.403], [-4.729, -4.552, 17.328], [0.144, -0.814, 19.474], [-1.607, -2.5, 19.474], [-3.359, -4.185, 19.474], [-1.024, -4.859, 19.474], [-5.11, -5.87, 19.474], [-2.775, -6.544, 19.474], [-0.44, -7.218, 19.474], [-6.862, -7.556, 19.474], [-4.526, -8.23, 19.474], [-2.191, -8.904, 19.474], [-6.278, -9.915, 19.474], [-3.943, -10.589, 19.474], [-5.694, -12.274, 19.474], [-5.499, -7.218, 21.529], [-7.251, -8.904, 21.529], [-1.413, -6.207, 21.529], [-6.667, -11.263, 21.529], [-3.164, -7.893, 21.529], [-0.829, -8.567, 21.529], [-6.083, -4.859, 21.529], [-4.916, -9.578, 21.529], [-2.58, -10.252, 21.529], [-0.245, -2.163, 21.529], [-4.332, -11.937, 21.529], [-1.997, -3.848, 21.529], [-3.748, -5.533, 21.529]]}, "structure_relaxed_by_DFT": {"cell_angstrom": [[-7.589, -4.382, 0.0], [0.0, -8.764, 0.0], [0.0, 0.0, 27.029]], "elements": ["Zn", "Zn", "Zn", "O", "O", "O", "O", "O", "O", "O", "O", "O", "Ti", "Ti", "Ti", "Ti", "Ti", "Ti", "O", "O", "O", "O", "O", "O", "O", "O", "O", "Zn", "Zn", "Zn", "Zn", "Zn", "Zn", "O", "O", "O", "O", "O", "O", "O", "O", "O", "Ti", "Ti", "Ti", "Ti", "Ti", "Ti", "O", "O", "O", "O", "O", "O", "O", "O", "O", "Zn", "Zn", "Zn", "Cu", "Cu", "Cu", "Cu", "Cu", "Cu", "Cu", "Cu", "Cu", "Cu", "Cu", "Cu", "Cu", "Cu", "Cu", "Cu", "Cu", "Cu", "Cu", "Cu", "Cu", "Cu", "Cu", "Cu", "Cu", "Cu", "Cu", "Cu", "Cu", "Cu", "Cu", "Cu", "Cu", "Cu", "Cu", "Cu", "Cu", "Cu", "Cu", "Cu", "Cu", "Cu", "Cu", "Cu", "Cu", "Cu", "Cu", "Cu", "Cu", "Cu", "Cu", "Cu"], "positions_angstrom": [[-5.059, -8.76, 5.5], [-2.529, -4.378, 5.5], [-7.589, -13.142, 5.5], [-4.174, -7.134, 5.746], [-1.644, -2.752, 5.746], [-6.703, -11.516, 5.746], [-4.379, -4.427, 5.747], [-1.849, -8.808, 5.747], [-6.908, -8.808, 5.747], [-6.621, -5.956, 5.749], [-4.091, -10.338, 5.749], [-1.561, -5.956, 5.749], [-2.529, -7.299, 6.578], [-7.589, -7.299, 6.578], [-5.059, -11.681, 6.578], [-5.06, -5.84, 7.065], [-2.53, -10.222, 7.065], [-0.0, -5.84, 7.065], [-3.387, -5.98, 7.934], [-0.857, -1.598, 7.934], [-5.917, -10.362, 7.934], [-0.952, -7.219, 7.933], [-6.011, -7.219, 7.933], [-3.481, -2.837, 7.933], [-3.243, -8.705, 7.935], [-0.713, -4.323, 7.935], [-5.773, -4.323, 7.935], [-5.06, -8.764, 8.788], [-2.53, -4.382, 8.788], [0.0, 0.0, 8.788], [-2.544, -7.309, 9.52], [-0.003, -2.914, 9.52], [-5.056, -2.931, 9.52], [-6.706, -5.709, 10.411], [-4.203, -10.065, 10.342], [-1.694, -5.704, 10.363], [-4.362, -7.334, 10.412], [-1.842, -2.991, 10.344], [-6.873, -11.759, 10.364], [-4.128, -4.493, 10.415], [-1.561, -8.864, 10.342], [-6.629, -8.837, 10.363], [-5.067, -5.847, 11.32], [-2.535, -10.228, 11.233], [-0.006, -5.845, 11.228], [-5.054, -8.772, 11.691], [-2.539, -4.374, 11.692], [-0.018, -8.773, 11.69], [-5.99, -4.563, 12.669], [-3.398, -8.906, 12.506], [-0.883, -4.537, 12.503], [-3.495, -5.691, 12.671], [-0.961, -1.379, 12.505], [-6.024, -10.123, 12.504], [-5.72, -7.286, 12.663], [-3.25, -2.871, 12.508], [-0.703, -7.258, 12.501], [-2.498, -7.32, 13.168], [-0.033, -2.951, 13.161], [-5.076, -2.888, 13.164], [-5.516, -7.223, 14.939], [-7.264, -8.887, 15.268], [-1.409, -6.216, 15.28], [-6.652, -11.249, 15.266], [-3.197, -7.898, 15.39], [-0.855, -8.545, 15.251], [-6.081, -4.823, 14.912], [-4.915, -9.604, 15.248], [-2.582, -10.246, 15.191], [-0.238, -2.116, 15.395], [-4.302, -11.958, 15.404], [-1.968, -3.822, 15.247], [-3.714, -5.535, 14.899], [-6.449, -6.189, 17.306], [-0.637, -3.512, 17.388], [-2.415, -5.186, 17.29], [-0.052, -5.862, 17.345], [-4.16, -6.854, 17.297], [-1.798, -7.542, 17.39], [-7.046, -12.624, 17.292], [-5.878, -8.536, 17.293], [-3.562, -9.246, 17.366], [-1.231, -9.895, 17.367], [-5.317, -10.914, 17.389], [-2.956, -2.824, 17.369], [-4.73, -4.542, 17.309], [0.15, -0.818, 19.436], [-1.602, -2.504, 19.436], [-3.353, -4.189, 19.436], [-1.018, -4.863, 19.436], [-5.105, -5.874, 19.436], [-2.77, -6.548, 19.436], [-0.434, -7.223, 19.436], [-6.856, -7.56, 19.436], [-4.521, -8.234, 19.436], [-2.186, -8.908, 19.436], [-6.272, -9.919, 19.436], [-3.937, -10.593, 19.436], [-5.688, -12.278, 19.436], [-5.494, -7.223, 21.492], [-7.245, -8.908, 21.492], [-1.407, -6.211, 21.492], [-6.662, -11.267, 21.492], [-3.159, -7.897, 21.492], [-0.824, -8.571, 21.492], [-6.078, -4.863, 21.492], [-4.91, -9.582, 21.492], [-2.575, -10.256, 21.492], [-0.24, -2.167, 21.492], [-4.326, -11.941, 21.492], [-1.991, -3.852, 21.492], [-3.742, -5.537, 21.492]]}, "notes_on_the_results": {"warnings": ["The ceramic's highest atom, from which the height is taken, is one Zn that stands 0.39 Å higher than the top of the bare face. It needn't have risen alone."]}, "run_times": ["search of a film's placings with PET-MAD (112 atoms): 213 s on 16 vCPUs (AMD EPYC).", "r²SCAN+rVV10 relaxation of a slab, 5 runs (52 to 112 atoms): 43 to 369 s each on 16 vCPUs (AMD EPYC, Intel Xeon).", "r²SCAN+rVV10 levels of a slab (112 atoms): 608 s on 16 vCPUs (Intel Xeon)."]}